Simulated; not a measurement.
{"formula": "SrAcAsSe", "space_group": "R3m", "property": "relaxed structure and formation energy", "method": {"name": "r²SCAN+rVV10", "program": "dft", "known_error": "On compounds with a large volume per atom in our tests, it missed measured formation enthalpies by 0.06 eV per atom and volumes by 1.7% on average."}, "notes": ["A learned potential took the relaxation's first steps, and DFT finished it. No distortion of lower symmetry was looked for, except any that an order of spins or orbitals brings, so the crystal may be unstable against one.", "The values with spin–orbit coupling rest on a further run, with no atom moved. All the others leave it out.", "The hull is built from a list of measured and predicted phases of these elements, in the same method. Most of those were relaxed by a learned potential and then loosely by DFT, which in a few left the potential's cell as it was.", "The formation energy is relative to fcc Sr (ferromagnetic in r²SCAN+rVV10, unlike the real metal; the moments lower that metal by about 8 meV per Sr atom), fcc Ac, grey As and trigonal Se.", "Our list of phases has no other structure of this formula, so none was compared.", "Actinium has no stable isotope, so this crystal is radioactive.", "The gap in r²SCAN+rVV10 is typically 20 to 30% too narrow, by our tests."], "values": {"formation_energy_eV_per_atom": -2.025, "energy_above_hull_meV_per_atom": 58, "cohesive_energy_eV_per_atom": 4.91, "band_gap_eV": 1.21, "gap_is_direct": false, "least_direct_gap_eV": 1.41, "density_g_per_cm3": 6.06, "volume_Å3_per_atom": 32.08, "magnetic_order": "none", "formation_energy_with_spin_orbit_eV_per_atom": -2.023, "band_gap_with_spin_orbit_eV": 1.11, "least_direct_gap_with_spin_orbit_eV": 1.35, "dimensions_of_bonding": 3, "is_polar": true, "nearest_neighbours_Å": {"Ac–As": 3.1, "Sr–As": 3.17, "Sr–Se": 3.21}, "neighbours": {"Sr": "3 As at 3.17 Å and 3 Se at 3.21 Å [SrAs₃Se₃ octahedron]", "Ac": "3 As at 3.10 Å and 3 Se at 3.24 Å [AcAs₃Se₃ octahedron]", "As": "3 Ac at 3.10 Å and 3 Sr at 3.17 Å", "Se": "3 Sr at 3.21 Å and 3 Ac at 3.24 Å"}, "lowest_mixture_of_other_formulas": [{"formula": "AcAs", "space_group": "Fm-3m", "share_of_atoms": 0.5, "formation_energy_eV_per_atom": -1.778, "structure_is_by_analogy": true}, {"formula": "SrSe", "space_group": "Fm-3m", "share_of_atoms": 0.5, "formation_energy_eV_per_atom": -2.388, "structure_is_from": "the Materials Project"}], "energy_above_that_mixture_meV_per_atom": 58}, "structure": {"cell": {"a": 4.505, "c": 21.897}, "sites": [["Sr", "3a", 0, 0, 0], ["Ac", "3a", 0, 0, 0.4929], ["As", "3a", 0, 0, 0.7496], ["Se", "3a", 0, 0, 0.2478]], "relaxed_in": "r²SCAN+rVV10", "before_relaxation": {"source": "a calculated one from the Alexandria database", "space_group": "R3m", "cell": {"a": 4.529, "c": 22.08}, "sites": [["Sr", "3a", 0, 0, 0], ["Ac", "3a", 0, 0, 0.4928], ["As", "3a", 0, 0, 0.7497], ["Se", "3a", 0, 0, 0.2468]]}}, "notes_on_the_results": {"notes": ["Through its 3 As and 3 Se, Sr shares edges with 6 Sr and 6 Ac, and corners with 6 Ac. Through its 3 As and 3 Se, Ac shares edges with 6 Sr and 6 Ac, and corners with 6 Sr.", "No moments survive from a start with parallel spins.", "The band gap is indirect, from Γ to the zone-boundary point k = (0, 0.5, 1). The least direct gap lies at the zone-boundary point k = (0, 0.5, 1). Here k is in the reciprocal axes of the conventional cell."]}, "run_times": {"relaxation_and_ground_state": ["The learned potential PET-MAD, first guess at the structure, which DFT may not use (4 atoms): 29 s on 4 vCPUs (Intel Xeon).", "r²SCAN+rVV10 single point, 3 runs (4 atoms): from 16 s (49 k-points) to 42 s (75 k-points, spin-polarised) on 4 vCPUs (Intel Xeon), summing to 94 s.", "r²SCAN+rVV10 relaxation (4 atoms, 75 k-points, 6 steps): 1.9 min on 4 vCPUs (Intel Xeon).", "r²SCAN+rVV10 single point with band energies, 2 runs (4 atoms, 108 k-points): 31 s (bands at 8 k-points) and 32 s (bands at 68 k-points) on 4 vCPUs (Intel Xeon).", "r²SCAN+rVV10+SOC single point with band energies (4 atoms, 49 k-points, bands at 9 k-points): 45 s on 4 vCPUs (Intel Xeon).", "Together these used 23 vCPU-minutes."]}}